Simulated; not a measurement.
{"formula": "CaAl2O(BO3)2", "space_group": "R-3c", "property": "relaxed structure and formation energy", "method": {"name": "r²SCAN", "program": "dft", "known_error": "On oxides and halides in our tests, it missed measured formation enthalpies by 0.07 eV per atom and volumes by 1% on average. Its competing phases and elements may have used any of our builds. Put on one zero, their energies agreed within 0.13 meV per atom in nine of ten, but about one magnetic run in fifty ended in another state."}, "notes": ["A learned potential took the relaxation's first steps, and DFT finished it. No distortion of lower symmetry was looked for, except any that an order of spins or orbitals brings, so the crystal may be unstable against one.", "The hull is built from a list of measured and predicted phases of these elements, in the same method. Most of those were relaxed by a learned potential and then loosely by DFT, which in a few left the potential's cell as it was.", "A label such as O1 counts that element's sites, in the structure's order.", "The formation energy is relative to fcc Ca, fcc Al, α-rhombohedral B and O₂ molecules.", "Our list of phases has no other structure of this formula, so none was compared.", "The gap in r²SCAN is typically 20 to 30% too narrow, by our tests."], "values": {"formation_energy_eV_per_atom": -3.07, "energy_above_hull_meV_per_atom": 20, "cohesive_energy_eV_per_atom": 6.53, "band_gap_eV": 5.46, "gap_is_direct": true, "least_direct_gap_eV": 5.46, "density_g_per_cm3": 2.41, "volume_Å3_per_atom": 13.05, "magnetic_order": "none", "dimensions_of_bonding": 3, "is_polar": false, "nearest_neighbours_Å": {"B–O": 1.37, "Al–O": 1.68, "Ca–O": 2.38}, "neighbours": {"Ca": "6 O at 2.38 Å [CaO₆ octahedron, angles 86 to 94°]", "Al": "4 O (1 at 1.68 and 3 at 1.78 Å) [AlO₄ tetrahedron, angles 104 to 115°]", "B": "3 O at 1.37 Å", "O1": "2 Al at 1.68 Å (180° apart)", "O2": "1 B at 1.37 Å, 1 Al at 1.78 Å (B–O–Al 131°) and 1 Ca at 2.38 Å"}, "shortest_distances_of_other_pairs_Å": {"Al–Al": 3.35, "Ca–Al": 3.56}, "lowest_mixture_of_other_formulas": [{"formula": "CaB2O4", "space_group": "Pccn", "share_of_atoms": 0.583, "formation_energy_eV_per_atom": -2.935, "structure_is_from": "the Materials Project"}, {"formula": "Al2O3", "space_group": "R-3c", "share_of_atoms": 0.417, "formation_energy_eV_per_atom": -3.308, "structure_is_from": "the Materials Project"}], "energy_above_that_mixture_meV_per_atom": 20}, "structure": {"cell": {"a": 4.821, "c": 46.675}, "sites": [["Ca", "6b", 0, 0, 0], ["Al", "12c", 0, 0, 0.2141], ["B", "12c", 0, 0, 0.1343], ["O", "6a", 0, 0, 0.25], ["O", "36f", 0.0316, 0.4032, 0.0314]], "relaxed_in": "r²SCAN", "before_relaxation": {"source": "a calculated one from the Materials Project", "space_group": "R-3c", "cell": {"a": 4.863, "c": 47.134}, "sites": [["Ca", "6b", 0, 0, 0], ["Al", "12c", 0, 0, 0.2141], ["B", "12c", 0, 0, 0.1342], ["O", "6a", 0, 0, 0.25], ["O", "36f", 0.032, 0.4034, 0.0316]]}}, "notes_on_the_results": {"notes": ["Through its 6 O, Ca shares corners with 6 Al and 6 B. Through its 4 O, Al shares corners with 3 Ca, 1 Al (Al–O–Al 180°) and 3 B. Through its 3 O, B shares corners with 3 Ca and 3 Al.", "The relaxed crystal is itself among the listed phases, one from the Materials Project, and the Materials Project or the COD lists a sample in its space group.", "No moments survive from a start with parallel spins.", "The band gap is direct, at Γ."]}, "run_times": {"relaxation_and_ground_state": ["r²SCAN single point, 2 runs (24 atoms): 10 s (49 k-points, spin-polarised) and 34 s (128 k-points) on 4 vCPUs.", "r²SCAN relaxation (24 atoms, 49 k-points, 5 steps): 7 s on 16 vCPUs (AMD EPYC).", "r²SCAN single point with band energies (24 atoms, 49 k-points, bands at 35 k-points): 10 s on 16 vCPUs (AMD EPYC).", "r²SCAN single point with band energies (24 atoms, 49 k-points, bands at 3 k-points): 20 s on 4 vCPUs (Intel Xeon).", "Together these used 8.8 vCPU-minutes."]}}